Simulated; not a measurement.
{"formula": "ZrNiCuZn", "space_group": "F-43m", "property": "relaxed structure and formation energy", "method": {"name": "r²SCAN", "program": "dft", "known_error": "On alloys and other crystals with few anions or none in our tests, it missed measured formation enthalpies by 0.05 eV per atom and volumes by 1.5% on average. Its competing phases and elements may have used any of our builds. Put on one zero, their energies agreed within 0.13 meV per atom in nine of ten, but about one magnetic run in fifty ended in another state."}, "notes": ["A learned potential took the relaxation's first steps, and DFT finished it. No distortion of lower symmetry was looked for, except any that an order of spins or orbitals brings, so the crystal may be unstable against one.", "The hull is built from a list of measured and predicted phases of these elements, in the same method. Most of those were relaxed by a learned potential and then loosely by DFT, which in a few left the potential's cell as it was.", "In our tests the cohesive energies of 22 transition metals missed by 0.4 eV per atom on average, and a compound carries its elements' errors in proportion.", "The states at the Fermi level are averaged over about 0.1 eV.", "The formation energy is relative to ω-Zr (lower in r²SCAN than its usual form), ferromagnetic fcc Ni, fcc Cu and hcp Zn.", "Our list of phases has no other structure of this formula, so none was compared."], "structure": {"cell": {"a": 6.111}, "sites": [["Zr", "4a", 0, 0, 0], ["Ni", "4c", 0.25, 0.25, 0.25], ["Cu", "4d", 0.75, 0.75, 0.75], ["Zn", "4b", 0.5, 0.5, 0.5]], "relaxed_in": "r²SCAN", "before_relaxation": {"source": "a calculated one from the Open Quantum Materials Database", "space_group": "F-43m", "cell": {"a": 6.164}, "sites": [["Zr", "4a", 0, 0, 0], ["Ni", "4c", 0.25, 0.25, 0.25], ["Cu", "4d", 0.75, 0.75, 0.75], ["Zn", "4b", 0.5, 0.5, 0.5]]}}, "values": {"formation_energy_eV_per_atom": -0.294, "energy_above_hull_meV_per_atom": 49, "cohesive_energy_eV_per_atom": 4.22, "band_gap_eV": 0.0, "states_at_fermi_level_per_eV_per_atom": 0.76, "unenhanced_sommerfeld_coefficient_mJ_per_K2_per_mol_of_atoms": 1.8, "density_g_per_cm3": 8.12, "volume_Å3_per_atom": 14.26, "magnetic_order": "none", "dimensions_of_bonding": 3, "is_polar": false, "nearest_neighbours_Å": {"Ni–Zn": 2.65, "Zr–Cu": 2.65, "Zr–Ni": 2.65}, "neighbours": {"Zr": "4 Ni at 2.65 Å, 4 Cu at 2.65 Å and 6 Zn at 3.06 Å", "Ni": "4 Zr at 2.65 Å, 4 Zn at 2.65 Å and 6 Cu at 3.06 Å", "Cu": "4 Zr at 2.65 Å, 4 Zn at 2.65 Å and 6 Ni at 3.06 Å", "Zn": "4 Ni at 2.65 Å, 4 Cu at 2.65 Å and 6 Zr at 3.06 Å"}, "lowest_mixture_of_other_formulas": [{"formula": "ZrCu4Zn", "space_group": "F-43m", "share_of_atoms": 0.375, "formation_energy_eV_per_atom": -0.177, "structure_is_from": "Alexandria"}, {"formula": "ZrNiZn", "space_group": "P-62m", "share_of_atoms": 0.375, "formation_energy_eV_per_atom": -0.448, "structure_is_from": "OQMD"}, {"formula": "ZrNi2Zn", "space_group": "P6_3/mmc", "share_of_atoms": 0.25, "formation_energy_eV_per_atom": -0.432, "structure_is_by_analogy": true}], "energy_above_that_mixture_meV_per_atom": 49}, "notes_on_the_results": {"notes": ["No lower state came from starting with parallel or opposed spins."]}, "run_times": {"relaxation_and_ground_state": ["The learned potential PET-OMat, first guess at the structure, which DFT may not use (4 atoms): 11 s on 4 vCPUs (AMD EPYC).", "r²SCAN single point, 11 runs: from 5 s (4 atoms, 6×6×6 k-mesh, spin-polarised) to 15 s (8 atoms, 256 k-points, spin-polarised, light settings) on 4 vCPUs, summing to 99 s.", "r²SCAN relaxation, 2 runs (4 atoms, 4 steps): 6 s (9×9×9 k-mesh) and 11 s (15×15×15 k-mesh) on 4 vCPUs (AMD EPYC).", "r²SCAN single point with band energies (4 atoms, 9×9×9 k-mesh, bands at 132 k-points): 8 s on 4 vCPUs (AMD EPYC).", "Together these used 9.0 vCPU-minutes."]}}